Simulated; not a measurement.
{"formula": "Ba2Rh3PdSn4", "space_group": "P-4m2", "property": "electric field gradients and quadrupole couplings", "method": {"name": "r²SCAN", "program": "our DFT code", "known_error": "In our tests on 74 crystals, 83 quadrupole couplings of various elements lay typically 10% from the measured ones, and within 25% four times in five, though small ones can be far off."}, "notes": ["The gradients are for atoms at rest. Vzz is the tensor's principal value of largest size. A coupling is the size of eQVzz/h, for the isotope's tabulated quadrupole moment Q (Stone, IAEA, INDC(NDS)-0833, 2021). A site's number counts its element's sites in the structure's order.", "Spin–orbit coupling is left out, which can move the gradients at and beside Sn. In our tests it moved some heavy elements' by next to nothing, and Bi's in Bi₂Se₃ by over half.", "The gradient at Pd is what is left of large parts that cancel. In our repeats of gradients over 0.3 × 10²¹ V/m² that passed our other checks, our DFT code's and VASP's sizes differed by over a quarter at 3 of 36 sites of Pd and 12 of 55 of Pt."], "caution": "Some of these results are doubtful; see the notes after them.", "structure": {"cell": {"a": 4.732, "c": 10.572}, "sites": [["Ba", "2g", 0, 0.5, 0.2437], ["Rh", "1a", 0, 0, 0], ["Rh", "2g", 0, 0.5, 0.6249], ["Pd", "1b", 0.5, 0.5, 0], ["Sn", "1c", 0.5, 0.5, 0.5], ["Sn", "1d", 0, 0, 0.5], ["Sn", "2g", 0, 0.5, 0.8801]], "relaxed_in": "r²SCAN", "starting_structure": "a calculated one from the Alexandria database"}, "values": {"sites": {"Ba": {"Vzz_1e21_V_per_m2": 1.17, "asymmetry": 0.62, "Vzz_axis": "along c (towards a neighbouring Sn)", "isotope": "137Ba", "quadrupole_coupling_size_MHz": 6.67, "highest_NQR_line_MHz": 3.54}, "Rh1": {"Vzz_1e21_V_per_m2": 3.17, "asymmetry": 0.0}, "Rh2": {"Vzz_1e21_V_per_m2": -3.0, "asymmetry": 0.03}, "Pd": {"Vzz_1e21_V_per_m2": 8.73, "asymmetry": 0.0, "isotope": "105Pd", "quadrupole_coupling_size_MHz": 139, "highest_NQR_line_MHz": 41.8}, "Sn1": {"Vzz_1e21_V_per_m2": -6.91, "asymmetry": 0.0}, "Sn2": {"Vzz_1e21_V_per_m2": -7.89, "asymmetry": 0.0}, "Sn3": {"Vzz_1e21_V_per_m2": 6.29, "asymmetry": 0.97}}}, "ground_state": {"method": "r²SCAN", "program": "our DFT code", "energy_above_hull_meV_per_atom": 31, "magnetic_order": "none"}, "notes_on_the_results": {"notes": ["At Rh1, Rh2, Pd, Sn1, Sn2 and Sn3, a coarser mesh of k-points may change the gradient by up to a quarter, or by 0.04 × 10²¹ V/m² where it is small.", "Where the asymmetry is near 1, Vzz's sign and axis say little."]}, "run_times": {"this_property": ["Our DFT code, r²SCAN single point with electric field gradients (10 atoms, 1,620 k-points): 32 s on 16 vCPUs (AMD EPYC).", "Our DFT code, r²SCAN single point with electric field gradients (10 atoms, 768 k-points): 50 s on 4 vCPUs (AMD EPYC).", "Together these used 12 vCPU-minutes."]}}